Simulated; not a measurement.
{"property": "core-level binding energies and their shifts (XPS)", "surface": "hydroxylated anatase TiO₂(001), with 4.7 terminal OH per nm²", "species": "What this step leaves on the surface.", "step": "Oxidant's insertion, on hydroxylated anatase TiO₂(001), with 4.7 terminal OH per nm²: first Ti(OiPr)₄ binds at O–H and loses OiPr as iPrOH; and in this step O₃ enters a C–H bond of the grafted group's OiPr", "equation": "O–Ti(OiPr)₃* + O₃ → O–Ti(OiPr)₂(OCMe₂–OOOH)*", "notation": "A star marks what is bound to the surface. The atoms before a grafted atom count the surface's hydrogens that its ligands have taken, and it may be bonded to more. OiPr is isopropoxo.", "molecules": ["Ti(OiPr)₄, tetraisopropoxotitanium (TTIP)", "O₃, ozone"], "structure_from": "r²SCAN+rVV10 in our DFT code relaxed it, after a search with a learned potential. In that functional the step's energy is -2.66 eV, where a negative one is downhill. That doesn't show that the step occurs, and the product may have lower forms.", "series": ["Core levels after a step on several surfaces: first Ti(OiPr)₄ binds at X–H and loses OiPr as iPrOH; and in this step O₃ enters a C–H bond of the grafted group's OiPr, changing the surface", "Core levels after a step on hydroxylated anatase TiO₂(001), with 4.7 terminal OH per nm²: first TiL₄ binds at O–H and loses L as HL; and in this step O₃ enters a C–H bond of the grafted group's L, changing the ligand L"], "slab": "The slab was cut from the bulk crystal, with 4 trilayers, of which the lowest 2 are held. Split water has opened every third row of its Ti–O–Ti bridges, at places that were sought with the learned potential PET-MAD and ranked in r²SCAN+rVV10. Its back has the same ending, which is held too. Here its cell has 84 O, 37 Ti, 32 H and 9 C in all, on 1.28 nm², which makes 0.78 of the added species per nm². The spacing of the opened rows is this cell's, and the slab leaves out the real clean face's reconstruction. One OH in six gives no hydrogen bond.", "definition": "A binding energy is the energy that takes one electron out of that atom's core shell, with the other electrons relaxed and the nuclei held, as in the main line of an X-ray photoelectron spectrum (XPS). It counts from the clean face's vacuum level, with the substrate's own lines held where they are on the clean face, as spectra are aligned in practice. A measured spectrum counts from the sample's Fermi level, and so lies several eV lower, so it's the distances between the lines here, the substrate's included, that compare with one. A shift is this line less the other, so that a positive one is a higher binding energy. Its initial-state part is the change in the depth of the shell's Kohn–Sham level without a hole, and its final-state part is the rest, which is negative where the hole is better screened. Satellites, multiplets and vibrations are left out.", "method": "Plane-wave PAW DFT in VASP 6.6.1, in r²SCAN, HSE06 and PBEsol, all on that one structure, with a cutoff of 450 eV, real-space projectors, Gaussian smearing of 0.05 eV, a shifted 2×2 mesh, and the Coulomb kernel cut off across the vacuum. The PAW files are O, Ti_sv, H and C. Each energy is the difference of two self-consistent total energies, with and without the hole (ΔSCF). The hole is spherical and has no spin, and the rest of the core is frozen. The runs have no spin. The electron leaves the slab. Our own classical correction turns the thin slab, with a hole in every cell, into a thick solid with one hole. It treats the hole as a charge in a layered dielectric (after Komsa and Pasquarello, Phys. Rev. Lett. 110, 095505, 2013), whose permittivity is the slab's own answer to a field in r²SCAN. With a hole the bands' fillings are held, with few or no empty bands, so VASP's warnings of too few bands and of their order are expected. The energy is minimised until a step gains under 3 meV, or for at most 16 steps (twice, if those still gain over 30), in PBEsol from the ground state's orbitals, and then in each other functional from the last one's. That aims at the state which grows out of the ground state, though where the hole pulls an empty level down, electrons can drift into it. HSE06 took one point of that mesh, plus r²SCAN's change from there to the whole mesh. Charges are Bader's, from critic2, and count the hole's own. They're only a rough guide to a shift, since a hole makes its atom's basin swell, and the border between two atoms of one element moves easily. So a species' gain of Bader electrons overstates what the hole draws from the slab, most of all where its atom is bonded to the surface. A bond here is a distance within about 0.4 Å of the sum of two covalent radii.", "scale": "The calculation gives only differences, so each functional is made to match one measured line of each element, which no shift depends on: Ti 2p3/2 at 453.8 eV from the Fermi level in titanium (as given by the X-Ray Data Booklet), with HSE06 made to match r²SCAN on TiCl4 gas instead; O 1s at 539.9 eV in H2O gas (as given by Ozaki et al., 2016); C 1s at 290.84 eV in CH4 gas (as given by Wang and Chong, 2025). ", "known_errors": "Our lab check was on OH, water and small molecules on oxides, half of them on TiO₂. r²SCAN missed 14 measured shifts between two lines of one element in one sample by 0.30 eV on average, or 11% of their mean size (HSE06 by 0.31 eV and PBEsol by 0.29 eV), and by 1.1 at most, and had the right sign in 14 of the 14 of 0.2 eV or more. It missed 4 distances between lines of unlike elements by 0.34 eV on average, or 0.16% (HSE06 by 0.26 eV and PBEsol by 0.53 eV), and by 0.5 at most. That met our own marks. It had no case like this one, with such a species on this sort of substrate, so these values' errors may be larger. A transition metal's own line in a compound is less sure: r²SCAN missed 6 measured shifts of Ti, Cr, Fe and Co between gases by 0.45 eV on average, or 18% (HSE06 by 0.30 eV). The scale of Ti is set in a metallic crystal, and carries over to other materials less well. On such scales r²SCAN's binding energies of gases were off from measurements by -0.1 to +0.1 eV for Sn, -1.2 to -0.3 eV for Ti, -1.1 to -0.3 eV for Cr, +0.3 to +0.4 eV for Fe and +0.2 to +0.9 eV for Co (at most 0.3%), and no other element was tested. A distance between such a line and another element's has that error too, and shifts between like compounds should be surer. On the molecules by which we chose the PAW files, r²SCAN's shifts differed on average from those of all-electron PySCF, whose whole core relaxes, by 0.09 eV for Ti (3%; 3 molecules; 0.10 eV in the final-state part alone), 0.03 eV for O (2%; 8 molecules; 0.05 eV in the final-state part alone) and 0.05 eV for C (1%; 10 molecules; 0.03 eV in the final-state part alone). In tests on a few insulators and semiconductors, a line moved by 0.03 eV on average and 0.16 at most with the holes twice as far apart, at the same coverage (21 holes, in PBEsol); by 0.03 eV on average and 0.10 at most with a thicker slab (9 holes, in PBEsol); by 0.01 eV on average and 0.08 at most with a finer k-mesh (15 holes, in PBEsol); by 0.03 eV on average and 0.13 at most with a cutoff of 600 eV and exact projectors (9 holes, in r²SCAN). Between our thin slabs of one compound, the distance of the substrate's own lines from each other varies by up to about 0.4 eV (0.7 in SrTiO₃). No shift of a surface species from a free molecule was checked against measurements, and such a one also has the error of the face's vacuum level. The lines are for this coverage, and include the field of the species in the other cells. In three PBEsol tests outside metals, a quarter of the coverage moved a line by 0.14 to 0.37 eV, or 14 to 27% of the species' change to the vacuum level. A line also depends on its structure: bonds 0.02 Å shorter moved one molecule's Hf 4f by 0.22 eV.", "substrate": {"about": "Its own lines are of a hole on one atom near the clean slab's middle, which is only 5 Å under its outermost atoms, moved by their initial-state shifts to the mean of that element's atoms there.", "binding_energy_eV": {"Ti 2p3/2": {"r²SCAN": 463.5, "HSE06": 463.84, "PBEsol": 463.03}, "O 1s": {"r²SCAN": 535.65, "HSE06": 535.76, "PBEsol": 535.69}}, "standard_deviation_of_those_atoms'_levels_in_r²SCAN_eV": {"Ti": 0.06, "O": 0.12}, "electronic_permittivity_in_the_slab's_middle_in_r²SCAN": 5.6, "change_of_the_vacuum_level_from_the_clean_face's_in_r²SCAN_eV": -0.51}, "lines": [{"line": "Ti 2p3/2", "atom": "Ti1", "which_is": "Ti in C9H21O6Ti, bonded to 3 O, and to 2 O of the surface", "atoms_like_it_with_itself": 1, "bond_lengths_ang": {"O": [1.79, 1.82, 1.89], "surface O": [1.87, 2.2]}, "height_over_the_clean_face's_outermost_heavy_atom_ang": 1.3, "binding_energy_eV": {"r²SCAN": 462.64, "HSE06": 462.88, "PBEsol": 462.26}, "shifts": [{"from": "the substrate's own line", "eV": {"r²SCAN": -0.86, "HSE06": -0.96, "PBEsol": -0.77}, "initial-state_part_in_r²SCAN_eV": -1.28, "final-state_part_in_r²SCAN_eV": 0.42}, {"from": "free Ti(OiPr)4's Ti bonded to 4 O", "eV": {"r²SCAN": 0.34, "HSE06": 0.4, "PBEsol": 0.29}, "initial-state_part_in_r²SCAN_eV": 1.47, "final-state_part_in_r²SCAN_eV": -1.13}], "in_r²SCAN": {"bader_charge_without_and_with_the_hole_e": [2.27, 2.06], "species'_gain_of_bader_electrons_with_the_hole": 0.36, "correction_for_the_hole's_images_already_included_eV": 2.93}}, {"line": "O 1s", "atom": "O2", "which_is": "O in C9H21O6Ti, bonded to C and Ti", "atoms_like_it_with_itself": 3, "bond_lengths_ang": {"C": [1.44], "Ti": [1.89]}, "hydrogen_bonds": ["accepted from O, 1.57 Å from the H"], "height_over_the_clean_face's_outermost_heavy_atom_ang": 1.5, "binding_energy_eV": {"r²SCAN": 536.24, "HSE06": 536.25, "PBEsol": 536.36}, "shifts": [{"from": "the substrate's own line", "eV": {"r²SCAN": 0.59, "HSE06": 0.49, "PBEsol": 0.67}, "initial-state_part_in_r²SCAN_eV": -0.38, "final-state_part_in_r²SCAN_eV": 0.97}, {"from": "free Ti(OiPr)4's O bonded to C and Ti", "eV": {"r²SCAN": -0.08, "HSE06": -0.09, "PBEsol": -0.08}, "initial-state_part_in_r²SCAN_eV": 1.0, "final-state_part_in_r²SCAN_eV": -1.08}], "in_r²SCAN": {"bader_charge_without_and_with_the_hole_e": [-1.16, -0.71], "species'_gain_of_bader_electrons_with_the_hole": 0.19, "range_of_the_like_atoms'_initial-state_shifts_from_this_one_eV": [-0.06, 0.09], "correction_for_the_hole's_images_already_included_eV": 2.91}}, {"line": "C 1s", "atom": "C3", "which_is": "C in C9H21O6Ti, bonded to H, O and 2 C", "atoms_like_it_with_itself": 2, "bond_lengths_ang": {"H": [1.1], "O": [1.42], "C": [1.52, 1.52]}, "height_over_the_clean_face's_outermost_heavy_atom_ang": 2.9, "binding_energy_eV": {"r²SCAN": 291.29, "HSE06": 291.35, "PBEsol": 291.33}, "shifts": [{"from": "free Ti(OiPr)4's C bonded to H, O and 2 C", "eV": {"r²SCAN": -0.46, "HSE06": -0.48, "PBEsol": -0.45}, "initial-state_part_in_r²SCAN_eV": 0.48, "final-state_part_in_r²SCAN_eV": -0.94}], "in_r²SCAN": {"bader_charge_without_and_with_the_hole_e": [0.55, -0.52], "species'_gain_of_bader_electrons_with_the_hole": 0.14, "range_of_the_like_atoms'_initial-state_shifts_from_this_one_eV": [0.0, 0.2], "correction_for_the_hole's_images_already_included_eV": 3.08}}, {"line": "O 1s", "atom": "O4", "which_is": "O in C9H21O6Ti, bonded to H and O", "atoms_like_it_with_itself": 1, "bond_lengths_ang": {"H": [0.99], "O": [1.38]}, "hydrogen_bonds": ["donated to O, 1.79 Å from the H"], "height_over_the_clean_face's_outermost_heavy_atom_ang": 2.2, "doubt": "Its energy was slow to settle, probably as electrons drifted into a level that the hole pulls down. So every functional's value may include some or all of that transfer, and a measured line may be split, or lie higher. ", "binding_energy_eV": {"r²SCAN": 539.1, "HSE06": 539.15, "PBEsol": 539.12}, "shifts": [{"from": "the substrate's own line", "eV": {"r²SCAN": 3.45, "HSE06": 3.4, "PBEsol": 3.44}, "initial-state_part_in_r²SCAN_eV": 1.48, "final-state_part_in_r²SCAN_eV": 1.97}, {"from": "free O3's O bonded to O", "eV": {"r²SCAN": -2.64, "HSE06": -2.6, "PBEsol": -2.65}, "initial-state_part_in_r²SCAN_eV": -1.0, "final-state_part_in_r²SCAN_eV": -1.64}], "in_r²SCAN": {"bader_charge_without_and_with_the_hole_e": [-0.58, -0.34], "species'_gain_of_bader_electrons_with_the_hole": 0.13, "correction_for_the_hole's_images_already_included_eV": 2.98}}, {"line": "O 1s", "atom": "O5", "which_is": "O in C9H21O6Ti, bonded to C and O", "atoms_like_it_with_itself": 1, "bond_lengths_ang": {"C": [1.43], "O": [1.52]}, "hydrogen_bonds": ["accepted from O, 1.77 Å from the H"], "height_over_the_clean_face's_outermost_heavy_atom_ang": 2.6, "binding_energy_eV": {"r²SCAN": 538.22, "HSE06": 538.39, "PBEsol": 538.26}, "shifts": [{"from": "the substrate's own line", "eV": {"r²SCAN": 2.57, "HSE06": 2.63, "PBEsol": 2.57}, "initial-state_part_in_r²SCAN_eV": 1.47, "final-state_part_in_r²SCAN_eV": 1.1}, {"from": "free O3's O bonded to O", "eV": {"r²SCAN": -3.53, "HSE06": -3.37, "PBEsol": -3.51}, "initial-state_part_in_r²SCAN_eV": -1.01, "final-state_part_in_r²SCAN_eV": -2.52}], "in_r²SCAN": {"bader_charge_without_and_with_the_hole_e": [-0.64, -0.4], "species'_gain_of_bader_electrons_with_the_hole": 0.14, "correction_for_the_hole's_images_already_included_eV": 3.02}}, {"line": "O 1s", "atom": "O6", "which_is": "O in C9H21O6Ti, bonded to 2 O", "atoms_like_it_with_itself": 1, "bond_lengths_ang": {"O": [1.38, 1.52]}, "height_over_the_clean_face's_outermost_heavy_atom_ang": 3.0, "doubt": "Its energy was slow to settle, probably as electrons drifted into a level that the hole pulls down. So every functional's value may include some or all of that transfer, and a measured line may be split, or lie higher. ", "binding_energy_eV": {"r²SCAN": 539.79, "HSE06": 539.98, "PBEsol": 539.83}, "shifts": [{"from": "the substrate's own line", "eV": {"r²SCAN": 4.14, "HSE06": 4.22, "PBEsol": 4.14}, "initial-state_part_in_r²SCAN_eV": 2.76, "final-state_part_in_r²SCAN_eV": 1.38}, {"from": "free O3's O bonded to 2 O", "eV": {"r²SCAN": -7.51, "HSE06": -7.54, "PBEsol": -7.42}, "initial-state_part_in_r²SCAN_eV": -4.73, "final-state_part_in_r²SCAN_eV": -2.78}], "in_r²SCAN": {"bader_charge_without_and_with_the_hole_e": [-0.06, 0.0], "species'_gain_of_bader_electrons_with_the_hole": 0.14, "correction_for_the_hole's_images_already_included_eV": 3.02}}, {"line": "C 1s", "atom": "C7", "which_is": "C in C9H21O6Ti, bonded to 2 O and 2 C", "atoms_like_it_with_itself": 1, "bond_lengths_ang": {"O": [1.4, 1.43], "C": [1.52, 1.53]}, "height_over_the_clean_face's_outermost_heavy_atom_ang": 2.8, "binding_energy_eV": {"r²SCAN": 293.16, "HSE06": 293.3, "PBEsol": 293.15}, "shifts": [{"from": "free Ti(OiPr)4's C bonded to H, O and 2 C", "eV": {"r²SCAN": 1.41, "HSE06": 1.47, "PBEsol": 1.37}, "initial-state_part_in_r²SCAN_eV": 2.47, "final-state_part_in_r²SCAN_eV": -1.06}], "in_r²SCAN": {"bader_charge_without_and_with_the_hole_e": [1.03, -0.05], "species'_gain_of_bader_electrons_with_the_hole": 0.14, "correction_for_the_hole's_images_already_included_eV": 3.07}}, {"line": "C 1s", "atom": "C8", "which_is": "C in C9H21O6Ti, bonded to 3 H and C", "atoms_like_it_with_itself": 6, "bond_lengths_ang": {"H": [1.09, 1.09, 1.09], "C": [1.52]}, "height_over_the_clean_face's_outermost_heavy_atom_ang": 4.4, "binding_energy_eV": {"r²SCAN": 289.94, "HSE06": 289.95, "PBEsol": 289.96}, "shifts": [{"from": "free Ti(OiPr)4's C bonded to 3 H and C", "eV": {"r²SCAN": -0.21, "HSE06": -0.22, "PBEsol": -0.2}, "initial-state_part_in_r²SCAN_eV": 0.58, "final-state_part_in_r²SCAN_eV": -0.79}], "in_r²SCAN": {"bader_charge_without_and_with_the_hole_e": [0.03, -1.09], "species'_gain_of_bader_electrons_with_the_hole": 0.14, "range_of_the_like_atoms'_initial-state_shifts_from_this_one_eV": [-0.26, 0.3], "correction_for_the_hole's_images_already_included_eV": 3.26}}, {"line": "O 1s", "atom": "O9", "which_is": "surface O bonded to H and Ti, and to Ti of the species", "atoms_like_it_with_itself": 1, "bond_lengths_ang": {"H": [0.98], "Ti": [1.88], "species Ti": [2.2]}, "hydrogen_bonds": ["donated to O, 2.07 Å from the H"], "height_over_the_clean_face's_outermost_heavy_atom_ang": 0.0, "binding_energy_eV": {"r²SCAN": 536.83, "HSE06": 536.91, "PBEsol": 536.79}, "shifts": [{"from": "the substrate's own line", "eV": {"r²SCAN": 1.18, "HSE06": 1.16, "PBEsol": 1.1}, "initial-state_part_in_r²SCAN_eV": 0.08, "final-state_part_in_r²SCAN_eV": 1.1}], "in_r²SCAN": {"bader_charge_without_and_with_the_hole_e": [-1.26, -0.82], "correction_for_the_hole's_images_already_included_eV": 2.69}}, {"line": "O 1s", "atom": "O10", "which_is": "surface O bonded to Ti, and to Ti of the species", "atoms_like_it_with_itself": 1, "bond_lengths_ang": {"Ti": [1.74], "species Ti": [1.87]}, "height_over_the_clean_face's_outermost_heavy_atom_ang": -0.3, "binding_energy_eV": {"r²SCAN": 535.42, "HSE06": 535.46, "PBEsol": 535.47}, "shifts": [{"from": "the substrate's own line", "eV": {"r²SCAN": -0.24, "HSE06": -0.3, "PBEsol": -0.22}, "initial-state_part_in_r²SCAN_eV": -0.47, "final-state_part_in_r²SCAN_eV": 0.23}], "in_r²SCAN": {"bader_charge_without_and_with_the_hole_e": [-1.08, -0.69], "correction_for_the_hole's_images_already_included_eV": 2.69}}], "agreement_of_the_functionals": {"shifts_whose_sign_they_agree_on": 14, "shifts_whose_sign_they_disagree_on": 0, "other_shifts_within_0.1_eV_of_zero_in_one_or_more": 1, "their_mean_span": "0.09 eV, or 5% of the shifts' mean size"}, "clean_face's_top_atoms'_binding_energies_in_r²SCAN_eV": ["O bonded to H and Ti, 0.1 Å deep: 536.17", "O bonded to H and Ti, 0.1 Å deep: 536.97", "Ti bonded to 5 O, 1.7 Å deep: 463.21", "O bonded to 2 Ti, 0.9 Å deep: 535.73", "O bonded to 3 Ti, 1.9 Å deep: 535.79", "O bonded to 3 Ti, 3.5 Å deep: 535.63"], "structure": {"about": "In Å, with z along the outward normal. The atoms with lines are numbered, and the rest of the species and the slab's nearest atoms follow.", "cell_ang": [[11.325, 0.0, 0.0], [0.0, 11.325, 0.0], [0.0, 0.0, 26.0]], "atoms": ["Ti1 0.00 0.00 0.00", "O2 1.27 1.38 0.22", "C3 2.18 -1.38 1.60", "O4 -5.29 0.84 0.94", "O5 -3.76 -0.86 1.28", "O6 -4.22 0.51 1.75", "C7 -2.36 -0.97 1.57", "C8 2.08 -1.03 3.08", "O9 -0.92 1.53 -1.28", "O10 -0.15 -0.98 -1.59", "C -2.07 -2.41 1.16", "C -2.08 -0.70 3.03", "O -1.65 -0.05 0.78", "H -2.28 -2.55 0.10", "H -1.01 -2.61 1.33", "H -2.68 -3.10 1.74", "H -4.85 1.27 0.16", "H -1.03 -0.89 3.23", "H -2.31 0.34 3.27", "H -2.69 -1.35 3.66", "C 2.61 -2.81 1.37", "O 0.91 -1.17 0.99", "H 3.61 -2.97 1.77", "H 1.91 -3.50 1.86", "H 2.63 -3.03 0.30", "H 2.89 -0.70 1.12", "H 1.38 -1.70 3.58", "H 1.73 0.00 3.20", "H 3.06 -1.12 3.55", "C 2.47 3.08 1.43", "C 1.17 2.72 0.71", "C -0.03 2.87 1.62", "H 2.43 4.11 1.77", "H 3.33 2.96 0.77", "H 2.61 2.43 2.29", "H 1.05 3.38 -0.16", "H -0.09 3.89 2.00", "H -0.96 2.65 1.10", "H 0.06 2.20 2.48", "H -1.89 1.44 -1.19", "H 2.55 1.39 -0.68", "Ti -0.35 -2.17 -2.84", "H -4.12 -1.14 -0.43", "O -3.95 1.47 -1.37", "Ti -0.42 2.51 -2.80", "H -4.01 0.46 -1.46", "O 3.35 1.40 -1.31", "O -2.30 2.42 -3.31", "O -0.37 4.19 -2.21", "H 3.49 -0.13 -1.38", "O 3.39 -1.13 -1.46", "O 3.41 -3.91 -2.12", "O 1.52 -2.16 -3.34", "O -4.17 -1.04 -1.41", "O -2.26 -1.99 -3.27", "O -0.42 -3.86 -2.13", "O 1.44 2.18 -3.17", "O 3.34 4.16 -2.17", "O -4.14 -3.84 -2.17", "Ti -4.18 2.53 -2.81", "O -0.38 -1.70 -4.81", "Ti 3.40 -2.22 -2.82", "Ti -4.15 -2.18 -2.82"]}, "run_times": ["the ground state of a slab in VASP, in PBEsol and then r²SCAN, with its answer to a field (162 atoms): 1,587 s on 16 vCPUs (AMD EPYC).", "the ground state of a slab in VASP, in PBEsol and then r²SCAN and then HSE06 (162 atoms): 5,998 s on 16 vCPUs (AMD EPYC).", "a core hole of a slab in VASP, in PBEsol and then r²SCAN, 10 runs (162 atoms): 740 to 1,562 s each on 16 vCPUs (AMD EPYC, Intel Xeon).", "a core hole of a slab in VASP, in PBEsol and then r²SCAN and then HSE06, 10 runs (162 atoms): 2,125 to 3,447 s each on 16 vCPUs (AMD EPYC, Intel Xeon)."]}